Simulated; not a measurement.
{"formula": "YNi4Ag", "space_group": "F-43m", "property": "plasma frequency and Fermi velocity", "method": {"name": "r²SCAN", "program": "The DFT code and BoltzTraP2 26.3.1", "known_error": "In our tests on 28 metals, its plasma frequencies missed the measured ones by 13% in the median and were mostly too high, most of all in the magnets Fe and FeSn, at 1.7 and 2.6 times the measured."}, "notes": ["BoltzTraP2 interpolated the bands from 104 irreducible k-points. The sums over the Fermi surface are at 300 K, without spin–orbit coupling. The plasma frequency is Drude's, unscreened. All electrons are taken to have one mean free path λ, which isn't calculated. Correlations that make electrons heavier are left out.", "These are the figures of the magnetic order that is given, and can change much with that order."], "caution": "The crystal's structure or ground state is in some doubt; see the notes after the results.", "structure": {"cell": {"a": 6.927}, "sites": [["Y", "4a", 0, 0, 0], ["Ni", "16e", 0.6242, 0.6242, 0.6242], ["Ag", "4c", 0.25, 0.25, 0.25]], "relaxed_in": "r²SCAN", "starting_structure": "a calculated one from the Open Quantum Materials Database"}, "values": {"plasma_frequency_eV": 3.05, "rms_fermi_velocity_1e5_m_per_s": 2.45, "resistivity_times_mean_free_path_1e-16_ohm_m2": 17.0, "spin_polarisation_of_current_percent": 12}, "ground_state": {"method": "r²SCAN", "program": "dft", "energy_above_hull_meV_per_atom": 27, "magnetic_order": "ferromagnetic"}, "notes_on_the_results": {"notes": ["The mean plasma frequency is 2.28 eV for the majority spin and 2.02 eV for the minority spin, which add in squares. In these sums the two spins have 0.11 and 0.71 states per eV and atom, with root-mean-square velocities of 5.02 and 1.75 × 10⁵ m/s. With one relaxation time, the current's spin polarisation is 12%, in favour of the majority spin.", "The remaining notes are on the crystal's structure and ground state.", "DFT often gives a metal weak moments that the real one lacks, so this one's may not be real."]}, "run_times": {"this_property": ["r²SCAN single point with band energies, 2 runs (6 atoms, 10×10×10 k-mesh, spin-polarised): 19 s (bands at 45 k-points) and 23 s (bands at 104 k-points) on 4 vCPUs (AMD EPYC).", "r²SCAN single point with band energies (6 atoms, 10×10×10 k-mesh, bands at 320 k-points, spin-polarised): 20 s on 16 vCPUs (AMD EPYC).", "BoltzTraP2, band interpolation and Boltzmann transport, 2 runs (6 atoms): 9 s (13 bands, 45 irreducible k-points) and 9 s (14 bands, 104 irreducible k-points) on 4 vCPUs (AMD EPYC).", "Together these used 9.3 vCPU-minutes."]}}